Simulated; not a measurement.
{"material": "amorphous Zr₅₄Hf₃₈Ba₈ oxynitride with 25% N", "nominal_atomic_percent": {"Ba": 2.96, "Hf": 14.04, "N": 15.76, "O": 47.29, "Zr": 19.95}, "how_its_cells_were_made": "The learned potential PET-MAD-S 1.6 cooled 6 melts of about 101 atoms (starting temperature 4300 to 4500 K) at 94 to 290 K/ps, with its pressure corrected to DFT's, to 45% of their starting temperature, and then to 300 K in a few ps. VASP, in r²SCAN+rVV10 without spin, then relaxed each glass's atoms and volume at 0 K. Springs kept the hot anions from pairing. So fast a quench leaves more disorder than a real glass has, and the composition may really crystallise or unmix.", "cell": "Number 2 of 6. One cell's values scatter about the glass's.", "atoms_in_the_cell": {"Ba": 3, "Hf": 14, "N": 16, "O": 47, "Zr": 20}, "structure": {"method": "A learned potential's quench, last relaxed in r²SCAN+rVV10 by our DFT code.", "cubic_cell_side_angstrom": 10.976, "positions_angstrom": {"Ba": [[2.57, 7.86, 6.64], [10.27, 7.84, 1.74], [3.97, 0.87, 4.97]], "Hf": [[4.21, 7.99, 2.87], [7.11, 6.52, 2.61], [2.88, 4.06, 7.8], [9.29, 6.05, 5.65], [10.56, 0.88, 3.52], [7.36, 10.0, 2.92], [0.76, 3.97, 4.83], [2.44, 2.46, 1.66], [4.21, 4.79, 4.95], [8.43, 1.72, 0.9], [10.4, 4.28, 1.66], [2.24, 5.73, 1.86], [8.1, 5.18, 10.33], [1.8, 9.69, 2.7]], "N": [[9.27, 10.17, 7.27], [6.03, 8.38, 3.6], [7.15, 2.37, 2.34], [1.14, 9.43, 0.61], [7.41, 1.58, 7.4], [7.75, 6.85, 6.96], [2.81, 0.93, 0.03], [1.22, 4.51, 8.92], [9.95, 2.05, 8.01], [2.37, 4.81, 5.83], [1.38, 0.8, 2.46], [6.48, 6.63, 9.75], [9.25, 7.07, 10.02], [1.34, 4.08, 2.78], [9.27, 3.49, 0.06], [0.97, 0.72, 9.06]], "O": [[10.68, 7.27, 4.89], [6.24, 4.42, 0.38], [4.0, 2.89, 9.12], [8.51, 9.52, 4.7], [3.6, 4.27, 1.05], [1.84, 7.57, 2.62], [2.27, 2.11, 7.23], [0.5, 5.73, 0.63], [7.86, 8.28, 1.66], [3.82, 6.04, 3.29], [6.49, 0.29, 4.21], [0.79, 2.71, 0.47], [7.35, 9.57, 9.28], [8.96, 1.65, 4.87], [4.9, 4.08, 6.77], [6.55, 10.43, 1.12], [5.14, 7.94, 7.55], [0.07, 9.86, 3.81], [5.23, 6.43, 5.66], [9.8, 2.48, 2.48], [4.72, 0.75, 7.45], [6.38, 9.82, 6.52], [1.0, 10.11, 6.3], [10.35, 4.42, 6.28], [9.51, 4.71, 8.8], [7.83, 4.26, 5.64], [10.38, 7.4, 7.43], [0.63, 1.98, 5.05], [1.62, 7.59, 9.13], [9.68, 0.57, 10.64], [4.17, 3.2, 3.8], [3.17, 6.87, 0.34], [9.05, 0.06, 2.31], [4.41, 1.64, 1.91], [8.01, 6.86, 4.32], [6.44, 4.74, 3.38], [9.83, 4.7, 3.75], [5.16, 0.54, 9.76], [3.65, 9.49, 1.57], [6.98, 4.15, 8.59], [3.21, 9.82, 8.61], [3.22, 9.31, 4.15], [4.86, 9.03, 10.35], [8.59, 5.62, 1.49], [7.35, 1.68, 10.11], [5.55, 7.06, 1.3], [4.06, 5.6, 8.77]], "Zr": [[10.87, 3.11, 9.59], [5.29, 9.84, 8.32], [0.77, 0.39, 0.12], [0.13, 6.29, 9.23], [2.68, 8.68, 10.41], [10.36, 9.08, 5.69], [5.84, 5.86, 7.68], [4.77, 5.71, 10.7], [6.54, 8.0, 5.58], [8.63, 8.09, 8.35], [5.91, 2.22, 8.69], [8.68, 0.53, 8.83], [8.21, 3.31, 3.84], [8.61, 3.47, 7.32], [5.48, 3.44, 2.11], [6.7, 8.38, 10.94], [0.51, 0.96, 7.1], [3.07, 0.99, 8.92], [4.64, 0.09, 0.67], [7.73, 0.22, 5.82]]}}, "density": {"method": "The volume that VASP's r²SCAN+rVV10 gave after the learned potential's quench.", "known_error": "It was 4% from the measured density (root mean square) in 45 oxide glasses and dense films.", "g_per_cm3": 7.17}, "thermal_conductivity": {"method": "Calculated by the harmonic theory of Allen and Feldman, in r²SCAN+rVV10 without spin, by our plane-wave PAW DFT code. That relaxed the cell's atoms again at its volume, to 0.003 eV/Å, and found its force constants by perturbation theory, at 500 eV and Γ. They were interpolated to 4×4×4 wavevectors, with the long-ranged forces of the Born charges. A mode's diffusivity sums its couplings to the others by the heat flux, and we gave that sum's delta function a Gaussian's standard deviation of 1.1 meV, which is four spacings of the lower half of the modes. The modes have Bose–Einstein statistics, and the structure is frozen at every temperature. Anharmonicity, the long free paths of sound waves, any electrons' heat and a film's interfaces are left out.", "known_error": "It usually reads low, and it failed its check on films. For about 55 bulk oxide glasses at room temperature, it gave a median 0.8 of the measured value, and 0.65 to 1.1 for eight in ten. About a quarter of those were measured as diffusivities, which we multiplied by our own heat capacities. For 19 oxide and nitride films the median was 0.8 too, but that range was 0.5 to 1.6, and it predicted the changes between one laboratory's films no better than assuming none. In–Zn and In–Ga–Zn oxides read 0.45 to 0.75, and no oxide of Hf or Zr could be checked. Other temperatures are nearly unchecked, and the cold values can be much lower still, as Si₃N₄'s was at 100 K.", "at_300_k_w_per_m_k": 0.822, "along_x_y_and_z_at_300_k_w_per_m_k": [0.843, 0.781, 0.842], "by_temperature_w_per_m_k": {"100 K": 0.414, "150 K": 0.571, "200 K": 0.685, "250 K": 0.765, "300 K": 0.822, "400 K": 0.891, "500 K": 0.93, "600 K": 0.952}}, "dielectric_response": {"method": "Perturbation theory in r²SCAN+rVV10 by our DFT code, on a shifted 2×2×2 mesh, with the ions' part from the harmonic modes at Γ. One soft mode can dominate that part in a cell.", "known_error": "These weren't themselves checked against measurements. In 356 oxide cells both constants were a median 2% above those of a method in VASP, whose static constant erred by about 25% against measured oxides. That one was 1.6 to 1.8 times too high for five of nine films with much La or Zr, and only 0.4 to 0.6 of the four highest measured constants, those of Nb₂O₅, SrTa₂O₆, LaLuO₃ and a bismuth borate.", "electronic_dielectric_constant": 5.3, "static_dielectric_constant": 27.0, "mean_born_charges_e": {"Ba": 2.94, "Hf": 5.07, "N": -3.28, "O": -2.67, "Zr": 4.91}}, "notes_on_the_results": {"remarks": ["1 of the 6 melts showed Bragg peaks at first, and ended amorphous only when cooled again, faster."]}, "run_times": ["r²SCAN+rVV10 relaxation, perturbation theory with a field and Allen–Feldman sums in our DFT code (100 atoms): 704 s on 16 vCPUs (AMD EPYC)."]}